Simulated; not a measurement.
{"formula": "Fe2OF3", "space_group": "Amm2", "property": "orbital make-up of the electronic states", "method": {"name": "r²SCAN+U (U = 2.5 eV on Fe), with Löwdin's projections of the states", "program": "our DFT code", "known_error": "In our tests on eleven compounds of Cr to Ni, VASP's U, which acts on other orbitals than our DFT code's, gave the d states 1 to 9 points more of the valence edge, in one made the lowest empty state another band's, and moved the d states' centre up by up to 0.4 eV and the anion's p down by up to 0.6 in the five where those were compared, while another choice of orbitals often changes a share by 10 to 60% of itself."}, "notes": ["Our DFT code projects the states on free atoms' orbitals, made orthogonal by Löwdin's method, and our own script averages over energy, so counts and shares are approximate.", "A shell's centre is the mean energy of the middle 80% of its filled states, over all its element's atoms, and its marks are the means around their 10% and 90% points. Its count includes its share of the bonds, so a formally empty shell has one too.", "What a shell has below the lowest energy that is counted, as in the 2s bands of N, O and F, is left out, so its count can be short.", "Energies are from the valence-band top, and states are counted down to −12 eV. A shell may have gaps between its marks, so its centre is a mean and needn't be a level. Weight in a distant band can pull a mark far out, and the centre too.", "The U lowers the filled states of the shell that it acts on and raises the empty ones, so these figures depend on its size.", "The shares of the highest filled and the lowest empty state are means over any states that are degenerate with them. Those within 0.3 eV can differ, since a flatter band nearby can outweigh that state.", "The rest of the states lies in shells that aren't named, such as most elements' outer s, or in no orbital, as between the atoms. Most metals' empty p shells aren't projected on, so their neighbours' counts and shares take in part of that weight.", "The remaining notes are on the crystal's structure and ground state.", "In our tests on five chlorides and bromides, the gap in r²SCAN with a U was up to 1.5 eV too narrow. We have tested no fluoride, whose gap may be several eV too narrow.", "r²SCAN+U can choose the wrong magnetic order, or give one to a crystal that really has none."], "caution": "The crystal's structure or ground state is in some doubt; see the notes after the results.", "structure": {"cell": {"a": 3.099, "b": 6.84, "c": 6.568}, "sites": [["Fe", "2a", 0, 0, 0], ["Fe", "2b", 0.5, 0, 0.4594], ["O", "2a", 0, 0, 0.2927], ["F", "2a", 0, 0, 0.6869], ["F", "4e", 0.5, 0.2115, 0.9887]], "relaxed_in": "r²SCAN+U (U = 2.5 eV on Fe)", "starting_structure": "a calculated one from the Alexandria database"}, "values": {"filled_shells": {"Fe 3d": {"electrons_per_atom": 5.9, "centre_eV": -5.27, "lower_mark_eV": -8.6, "upper_mark_eV": -1.4}, "O 2p": {"electrons_per_atom": 5.2, "centre_eV": -3.86, "lower_mark_eV": -7.1, "upper_mark_eV": -2.1}, "F 2p": {"electrons_per_atom": 5.7, "centre_eV": -5.82, "lower_mark_eV": -7.7, "upper_mark_eV": -4.0}}, "shares_within_0.3_eV_of_the_valence_band_top_percent": {"Fe 3d": 96, "F 2p": 3}, "shares_within_0.3_eV_of_the_conduction_band_bottom_percent": {"Fe 3d": 94, "F 2p": 3, "O 2p": 1, "the rest": 1}, "shares_of_the_highest_filled_state_percent": {"Fe 3d": 98, "F 2p": 2}, "shares_of_the_lowest_empty_state_percent": {"Fe 3d": 97, "F 2p": 3}, "other_spins_edge_below_the_valence_band_top_eV": 1.43, "other_spins_edge_above_the_conduction_band_bottom_eV": 2.32, "top_and_bottom_have_opposite_spins": true}, "ground_state": {"method": "r²SCAN+U", "program": "our DFT code", "energy_above_hull_meV_per_atom": 29, "magnetic_order": "ferrimagnetic"}, "notes_on_the_results": {"notes": ["The remaining notes are on the crystal's structure and ground state.", "In rougher runs, whose k-points may differ, another magnetic order has nearly the lowest one's energy, and a gap in r²SCAN+U that is about 0.5 eV wider.", "The electrons with a U may settle in several states, and this is the lowest that a search found in this cell."]}, "run_times": {"this_property": ["Our DFT code, r²SCAN+U single point with density of states (6 atoms, 360 k-points, 2,592-point k-mesh for the density of states, spin-polarised): 27 s on 16 vCPUs (AMD EPYC)."]}}